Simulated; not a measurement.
{"formula": "TiMn2Fe", "space_group": "F-43m", "property": "orbital make-up of the electronic states", "method": {"name": "r²SCAN, with Löwdin's projections of the states", "program": "our DFT code", "known_error": "In our tests on 61 crystals, our DFT code and VASP agreed within 0.05 eV on a centre and 1 point on a share nine times in ten, but another choice of orbitals often changes a share by 10 to 60% of itself, and typically moves a centre by 0.1 eV, or by 0.3 for an early metal's d and 0.7 for a metal's p."}, "notes": ["Our DFT code projects the states on free atoms' orbitals, made orthogonal by Löwdin's method, and our own script averages over energy, so counts and shares are approximate.", "A shell's centre is the mean energy of the middle 80% of its filled states, over all its element's atoms, and its marks are the means around their 10% and 90% points. Its count includes its share of the bonds, so a formally empty shell has one too.", "Energies are from the Fermi level, and states are counted down to −12 eV, or −17 for Ti 3d. A shell may have gaps between its marks, so its centre is a mean and needn't be a level. Weight in a distant band can pull a mark far out, and the centre too.", "Densities of states are of both spins, and are converged to about 5%, except beside narrow peaks and in dips. Those at the Fermi level are averaged over about 0.1 eV, so beside a steep edge they take in its tail.", "The rest of the states lies in shells that aren't named, such as most elements' outer s, or in no orbital, as between the atoms. Most metals' empty p shells aren't projected on, so their neighbours' counts and shares take in part of that weight.", "The remaining notes are on the crystal's structure and ground state.", "r²SCAN puts the magnetic metals Cr, Fe and Co too low in energy beside many of their compounds, so one that has been made can seem unstable, most of all where that element is among its competing phases.", "r²SCAN can give a metal moments that are too large, or that the real one lacks, and can choose the wrong order.", "r²SCAN's large moments on Mn made several metals' volumes over 5% too large in our tests."], "structure": {"cell": {"a": 5.938}, "sites": [["Ti", "4a", 0, 0, 0], ["Mn", "4b", 0.5, 0.5, 0.5], ["Mn", "4c", 0.25, 0.25, 0.25], ["Fe", "4d", 0.75, 0.75, 0.75]], "relaxed_in": "r²SCAN", "starting_structure": "a calculated one from the Open Quantum Materials Database"}, "values": {"filled_shells": {"Ti 3d": {"electrons_per_atom": 3.1, "centre_eV": -2.07, "lower_mark_eV": -4.3, "upper_mark_eV": -0.6}, "Mn 3d": {"electrons_per_atom": 5.6, "centre_eV": -3.15, "lower_mark_eV": -4.3, "upper_mark_eV": -1.1}, "Fe 3d": {"electrons_per_atom": 7.0, "centre_eV": -1.68, "lower_mark_eV": -3.7, "upper_mark_eV": -0.9}}, "states_at_the_fermi_level_per_eV_per_atom": 0.14, "mean_states_per_eV_per_atom_in_ranges_from_the_fermi_level": {"−1.5 to 0 eV": 1.36, "−0.3 to 0 eV": 0.17, "0 to 0.3 eV": 0.54, "0 to 1.5 eV": 1.11}, "shares_at_the_fermi_level_percent": {"Mn 3d": 40, "Ti 3d": 27, "Fe 3d": 12, "the rest": 21}, "states_at_the_fermi_level_per_eV_per_atom_of_its_element": {"Ti 3d": 0.15, "Mn 3d": 0.11, "Fe 3d": 0.069}}, "ground_state": {"method": "r²SCAN", "program": "our DFT code", "energy_above_hull_meV_per_atom": 92, "magnetic_order": "ferrimagnetic"}, "notes_on_the_results": {"notes": ["Within 1.5 eV of the Fermi level the density of states, per eV and atom and averaged over about 0.1 eV, is highest (2.75) at −1.20 eV. It stays above half of that from −1.73 to −0.78 eV, which reaches beyond those 1.5 eV. Within 1.5 eV of the Fermi level it is lowest (0.11) at −0.05 eV."]}, "run_times": {"this_property": ["Our DFT code, r²SCAN single point with density of states (4 atoms, 10×10×10 k-mesh, 19×19×19 k-mesh for the density of states, spin-polarised): 86 s on 4 vCPUs (Intel Xeon)."]}}